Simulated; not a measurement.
{"formula": "Te2O3F2", "space_group": "P-1", "property": "point defect", "of": {"defect": "F vacancy", "site": ["F", "2i", 0.3897, 0.8019, 0.5224]}, "method": {"name": "DD-RSH-CAM supercell at one k-point, with the atoms held where r²SCAN+rVV10 left them after a search in PBEsol, and corrected for its size", "program": "VASP 6.6.1, with our DFT code for the band gap and the permittivities, and pydefect 0.10.1 for the correction", "known_error": "Seven anion vacancies' levels were 0.2 eV from measured ones on average."}, "notes": ["In our tests on nine oxides of Zn, Cd or main-group metals, DD-RSH-CAM's gap was always wider than the measured one, by 0.7 eV on average. So this gap may be too wide, and levels may lie nearer one edge or both than is given.", "The remaining notes are on the crystal's structure and ground state.", "The gap in r²SCAN+rVV10 is typically 20 to 30% too narrow, by our tests."], "caution": "Some of these results are doubtful; see the notes after them.", "structure": {"cell": {"a": 5.073, "b": 6.225, "c": 6.821, "alpha": 98.32, "beta": 110.6, "gamma": 92.58}, "sites": [["Te", "2i", 0.1189, 0.4026, 0.2151], ["Te", "2i", 0.364, 0.0279, 0.7552], ["O", "2i", 0.0104, 0.8726, 0.7044], ["O", "2i", 0.14, 0.6838, 0.0665], ["O", "2i", 0.3874, 0.1504, 0.0699], ["F", "2i", 0.1762, 0.4606, 0.708], ["F", "2i", 0.3897, 0.8019, 0.5224]], "relaxed_in": "r²SCAN+rVV10", "starting_structure": "a calculated one from the Materials Project"}, "values": {"host_band_gap_eV": 5.84, "stable_charges": [1, -1], "further_charges_may_be_stable": true, "transition_levels": [{"charges": "+1/-1", "above_valence_band_eV": 3.74, "below_conduction_band_eV": 2.1}]}, "ground_state": {"method": "r²SCAN+rVV10", "program": "our DFT code", "energy_above_hull_meV_per_atom": 0, "magnetic_order": "none"}, "notes_on_the_results": {"notes": ["Charges from +1 to −1 were calculated, in a supercell of 70 atoms whose images lie 9.9 Å apart. There, at one mean-value k-point, away from Γ, VASP relaxed six defect structures with PBEsol, and then, with r²SCAN+rVV10, the best at each charge that the defect held. A relaxation stops, often at its first step in the second functional, once it is predicted to gain under 4 meV more in the first or 8 meV in the second, and that gain is counted. One that runs out of steps may have up to 50 meV left. The size correction (after Kumagai and Oba) uses a static permittivity of 8 to 21 by axis. Of two sites it is on the one that is lowest at a charge of +1, by 0.17 eV in PBEsol. Its other charges were started only there, and on another site its levels may differ.", "VASP then ran DD-RSH-CAM on three of the defect's structures and on the perfect cell, with the atoms held. Those are the states that were stable in r²SCAN or might become so, and the hybrid hasn't tested any other charge. The valence-band top is the perfect cell's highest level, moved by r²SCAN's step from its k-point to the true top, and the gap of 5.8 eV is DD-RSH-CAM's by our DFT code. These values leave out spin–orbit coupling, which narrows the ground state's gap by 0.06 eV. DD-RSH-CAM's share of exact exchange falls from 100% at short range to 25% at long range, which is the inverse of the crystal's electronic permittivity, and is half way between at 0.4 Å.", "As the Fermi level rises through the gap, the defect's charge goes from +1 to −1. (+1/−1) lies 3.74 eV above the valence-band top and 2.10 eV below the conduction-band bottom. It takes more than one electron at once (negative U), and there the charge 0 lies 0.14 eV higher.", "Counting from the valence-band top, the study from r²SCAN+rVV10's energies, in HSE06's gap of 4.7 eV, has (+1/−1) at 2.86 eV. That puts (+1/−1) 1.80 eV below HSE06's conduction-band bottom.", "At a charge of +1, its nearest Te (at first 2.01 Å away) moves about 0.3 Å outwards. At a charge of −1, its nearest Te (at first 2.01 Å away) moves about 0.6 Å inwards.", "At a charge of −1, DD-RSH-CAM leaves a force of 0.9 eV/Å, net of any in the perfect cell, on an atom, so that state might gain up to some tenths of an eV by relaxing.", "The study in r²SCAN has these doubts, which the hybrid hasn't tested. With the Fermi level at the conduction-band bottom, O on F's site and a distant vacancy of O together cost 3.3 eV less, so there this vacancy may turn into such a pair."]}, "run_times": {"this_property": ["Our DFT code, r²SCAN DFPT permittivity and Born charges with their ground state (14 atoms, 48 k-points, further k-points of its own for the field's response): 13 s on 16 vCPUs (AMD EPYC).", "Our DFT code, RPA@r²SCAN dielectric matrix at one q-point with its ground state (14 atoms, 4 k-points, 828 empty bands, 150 eV screening cutoff): 24 s on 16 vCPUs (AMD EPYC).", "Our DFT code, DD-RSH-CAM single point (14 atoms, 36 k-points): 62 s on 16 vCPUs (AMD EPYC).", "Our DFT code, DD-RSH-CAM's screened stand-in single point with band energies (14 atoms, 36 k-points, bands at 6 k-points): 98 s on 16 vCPUs (AMD EPYC).", "Our DFT code, r²SCAN single point (14 atoms, 48 k-points): 10 s on 4 vCPUs (AMD EPYC).", "Our DFT code, r²SCAN single point (14 atoms, 210 k-points): 9 s on 16 vCPUs (AMD EPYC).", "Our DFT code, r²SCAN single point with band energies, 2 runs (14 atoms): 8 s (112 k-points, bands at 4 k-points) and 11 s (48 k-points, bands at 179 k-points) on 16 vCPUs (AMD EPYC).", "Our DFT code, r²SCAN single point with band energies, 2 runs (14 atoms, 48 k-points): 11 s (bands at 15 k-points) and 12 s (bands at 38 k-points) on 4 vCPUs (AMD EPYC).", "Our DFT code, HSE06 single point with band energies (14 atoms, 36 k-points, bands at 6 k-points): 83 s on 16 vCPUs (AMD EPYC).", "Our DFT code, r²SCAN DFPT Γ-point phonons, permittivity and Born charges with their ground state (14 atoms, 48 k-points, further k-points of its own for the field's response): 34 s on 16 vCPUs (AMD EPYC).", "pydefect, finite-size charge corrections, 7 runs: 2 to 3 s each on 4 vCPUs, summing to 20 s.", "Its runs, timed or not, include those on the perfect crystal, and the semilocal search for the defect's structures."]}}